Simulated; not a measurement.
{"formula": "Sr3TiNb2O9", "space_group": "P-3m1", "property": "magnetic ground state among collinear orders", "method": {"name": "r²SCAN+U (U = 1.4 eV on Ti)", "program": "dft", "known_error": "On oxides and halides with a U in our tests, it told rightly whether a magnet has a net moment or is an antiferromagnet in 158 of 184, missed measured ordered moments by 0.3 μB on average, and gave an order to 10 of 11 that really have none. Its competing phases and elements may have used one too. Put on one zero, their energies agreed within 0.13 meV per atom in nine of ten, but about one magnetic run in fifty ended in another state."}, "notes": ["The moments are spins alone, and a site's is that within a sphere whose radius is about 0.4 of its atom's shortest bond.", "The polarisation is averaged over about 0.1 eV."], "caution": "Some of these results are doubtful; see the notes after them.", "values": {"magnetic_order": "ferromagnetic", "kind_of_order_is_decided_in_this_method": false, "net_moment_μB_per_formula_unit": 0.2, "magnetisation_T": 0.012, "site_moments_μB": {"Ti": 0.06}, "spin_polarisation_at_fermi_level_percent": 2, "list_of_orders": [{"order": "spins opposed in all of the Ti–Ti pairs at 6.93 Å", "energy_meV_per_magnetic_atom": -0.9}, {"order": "parallel spins (0.2 μB on Ti)", "energy_meV_per_magnetic_atom": 0}, {"order": "no moments", "energy_meV_per_magnetic_atom": 0.6}]}, "structure": {"cell": {"a": 5.652, "c": 6.928}, "sites": [["Sr", "1a", 0, 0, 0], ["Sr", "2d", "1/3", "2/3", 0.3384], ["Ti", "1b", 0, 0, 0.5], ["Nb", "2d", "1/3", "2/3", 0.8286], ["O", "3e", 0.5, 0, 0], ["O", "6i", 0.1654, 0.8346, 0.6648]], "relaxed_in": "r²SCAN+U (U = 1.4 eV on Ti)", "starting_structure": "a calculated one from the Alexandria database"}, "ground_state": {"method": "r²SCAN+U", "program": "dft", "energy_above_hull_meV_per_atom": 2}, "notes_on_the_results": {"notes": ["By their coarse meshes of k-points, the list's energies can be several meV off.", "The magnetic order is undecided, since the lowest states are too close to rank with confidence. The values are for one of them. The pairs that O bridges at over 140° are Nb–O–Ti at 3.98 Å (179°); and Nb–O–Nb at 4.04 Å (180°).", "This is the lowest state found from nine collinear starts. The list's distances and energies, per Ti or Nb atom, are from rougher runs with fewer k-points, on the structure relaxed from parallel spins. The differences below zero are too small for those runs to tell, and the lowest had no final run.", "The ground state's Fermi level lies about 0.9 eV above a gap of about 2.8 eV, with 2 electrons between them for every 15 atoms.", "The crystal comes out as a metal with its U, which suits insulators: a U favours moments, and an order of charges or orbitals that would open a gap can be missed."]}}